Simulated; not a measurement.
{"formula": "Y3MgRhPt2Zn2", "space_group": "Amm2", "property": "orbital make-up of the electronic states", "method": {"name": "r²SCAN, with Löwdin's projections of the states", "program": "our DFT code", "known_error": "In our tests on 61 crystals, our DFT code and VASP agreed within 0.05 eV on a centre and 1 point on a share nine times in ten, but another choice of orbitals often changes a share by 10 to 60% of itself, and typically moves a centre by 0.1 eV, or by 0.3 for an early metal's d and 0.7 for a metal's p."}, "notes": ["Our DFT code projects the states on free atoms' orbitals, made orthogonal by Löwdin's method, and our own script averages over energy, so counts and shares are approximate.", "A shell's centre is the mean energy of the middle 80% of its filled states, over all its element's atoms, and its marks are the means around their 10% and 90% points. Its count includes its share of the bonds, so a formally empty shell has one too.", "In our tests against measurement (in arXiv:1505.05245 and arXiv:2007.11150), r²SCAN put the d states of Zn and Cd 1.6 to 3.2 eV too high.", "Energies are from the Fermi level, and states are counted down to −12 eV, or −17 for Y 4d and Zn 3d. A shell may have gaps between its marks, so its centre is a mean and needn't be a level. Weight in a distant band can pull a mark far out, and the centre too.", "Densities of states are of both spins, and are converged to about 5%, except beside narrow peaks and in dips. Those at the Fermi level are averaged over about 0.1 eV, so beside a steep edge they take in its tail.", "The rest of the states lies in shells that aren't named, such as most elements' outer s, or in no orbital, as between the atoms. Most metals' empty p shells aren't projected on, so their neighbours' counts and shares take in part of that weight.", "The d shell of Y is wide enough to take in part of the neighbours' states, so its weight in the filled states and at the Fermi level can be too high.", "These states are calculated without spin–orbit coupling, which would split Pt 5d."], "structure": {"cell": {"a": 3.882, "b": 12.635, "c": 7.282}, "sites": [["Y", "2a", 0, 0, 0], ["Y", "4d", 0, 0.2119, 0.4142], ["Mg", "2b", 0.5, 0, 0.3777], ["Rh", "2a", 0, 0, 0.6278], ["Pt", "4e", 0.5, 0.1625, 0.1198], ["Zn", "4e", 0.5, 0.125, 0.7285]], "relaxed_in": "r²SCAN", "starting_structure": "a calculated one from the Open Quantum Materials Database"}, "values": {"filled_shells": {"Y 4d": {"electrons_per_atom": 2.2, "centre_eV": -2.67, "lower_mark_eV": -5.1, "upper_mark_eV": -0.3}, "Rh 4d": {"electrons_per_atom": 8.8, "centre_eV": -2.33, "lower_mark_eV": -3.7, "upper_mark_eV": -1.3}, "Pt 5d": {"electrons_per_atom": 9.1, "centre_eV": -3.61, "lower_mark_eV": -4.4, "upper_mark_eV": -2.7}, "Zn 3d": {"electrons_per_atom": 10.0, "centre_eV": -7.24, "lower_mark_eV": -7.4, "upper_mark_eV": -7.1}}, "states_at_the_fermi_level_per_eV_per_atom": 0.51, "mean_states_per_eV_per_atom_in_ranges_from_the_fermi_level": {"−1.5 to 0 eV": 0.44, "−0.3 to 0 eV": 0.52, "0 to 0.3 eV": 0.61, "0 to 1.5 eV": 0.61}, "shares_at_the_fermi_level_percent": {"Y 4d": 48, "Rh 4d": 8, "Pt 5d": 5, "the rest": 38}, "states_at_the_fermi_level_per_eV_per_atom_of_its_element": {"Y 4d": 0.73, "Rh 4d": 0.35, "Pt 5d": 0.12, "Zn 3d": 0.006}}, "ground_state": {"method": "r²SCAN", "program": "our DFT code", "energy_above_hull_meV_per_atom": 8, "magnetic_order": "none"}, "notes_on_the_results": {"notes": ["Within 1.5 eV of the Fermi level the density of states, per eV and atom and averaged over about 0.1 eV, is highest (0.76) at +0.85 eV. Within 1.5 eV of the Fermi level it is lowest (0.29) at −0.75 eV."]}, "run_times": {"this_property": ["Our DFT code, r²SCAN single point with density of states (9 atoms, 324 k-points, 2,057-point k-mesh for the density of states): 44 s on 16 vCPUs (AMD EPYC)."]}}